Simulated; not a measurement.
{"formula": "RbKAgF6", "space_group": "Cm", "property": "lattice thermal conductivity", "of": {"temperature_K": 600}, "method": {"name": "the phonons' Boltzmann equation with three-phonon, four-phonon and isotope scattering but none by spins, and wave-like tunnelling between branches, on forces from r²SCAN", "program": "The DFT code, phono3py 4.13 and FourPhonon 1.3, with our own scripts for the force constants", "known_error": "In our tests near 300 K, some in PBEsol, crystals that were too anharmonic for this method or had imaginary modes came out at 0.3 to 4 times the measured value."}, "notes": ["Rb and K are ordered here on sites with like surroundings, over which a real sample may mix them at random. The conductivity is the ordered model's. Scattering by disorder is left out, so the disordered alloy's may be several times lower, above all where it mixes unlike masses.", "The forces are those of the antiferromagnetic state that was calculated, at 0 K. Heat that the spins carry is left out, and so is their scattering of phonons. That scattering would lower the lattice's part, above all where the spins are disordered. In our test at 300 K, MnF₂, MnO and MnTe, and NiO and Fe₂O₃ with a U, came out at 0.7 to 1.4 times their measured conductivities, but Cr₂O₃ at 3.4 times.", "An element's sites are numbered in the order in which the structure lists them.", "Wavevectors q are in the reciprocal axes of the conventional cell.", "The remaining notes are on the crystal's structure and ground state.", "r²SCAN can choose the wrong magnetic order, or give one to a crystal that really has none."], "caution": "Some of these results are doubtful; see the notes after them.", "structure": {"cell": {"a": 10.416, "b": 5.764, "c": 4.718, "beta": 90.13}, "sites": [["Rb", "2a", 0, 0, 0], ["K", "2a", 0.3441, 0, 0.5614], ["Ag", "2a", 0.6709, 0, 0.2842], ["F", "2a", 0.4946, 0, 0.0638], ["F", "2a", 0.844, 0, 0.5115], ["F", "4b", 0.0966, 0.259, 0.5138], ["F", "4b", 0.2466, 0.2573, 0.0585]], "relaxed_in": "r²SCAN", "starting_structure": "a calculated one from the Alexandria database"}, "values": {"conductivity_W_per_m_K": null}, "ground_state": {"method": "r²SCAN", "program": "dft", "energy_above_hull_meV_per_atom": 4, "magnetic_order": "antiferromagnetic"}, "notes_on_the_results": {"notes": ["The conductivity isn't settled, since in displacements as large as thermal motion's at 600 K the cubic forces are 32.9% of the harmonic ones, and we trust force constants of the lattice at rest only up to 30%. The fitted force constants give no imaginary phonon.", "Its phonons' widths are on average 18.5% of their frequencies, counting none as over 100%, where we trust this perturbation theory only up to 8%. Without four-phonon scattering, whose calculated rates are unsure once they are so high, the mean width would be 8.2%. The solution itself came to 0.58 W/(m K), as a mean over directions. That and the figures below may be far off, and count as no values. In our tests, crystals that were too anharmonic mostly came out at 0.4 to 0.9 times their measured conductivities, but CuI at 4 times. The force constants were fitted to the forces in 78 randomly displaced supercells, with Born charges found by perturbation theory with PBEsol+U, on the crystal as relaxed in that, with a U of 5 eV on Ag.", "By direction, the solution came to 0.61 W/(m K) along a, 0.65 along b and 0.48 along c.", "The heat capacity is 2.55 MJ/(m³ K). In displacements as large as classical thermal motion's, the cubic forces are 33% of the harmonic ones. The strongest bonds set that figure, which says little of a loosely held atom. Over all the modes, most of which carry little heat, the phonons' widths are on average 18.5% of their frequencies, and would be 8.2% without four-phonon scattering. Four-phonon collisions make 27% of the scattering of those that carry the heat.", "Half of the heat is carried by phonons below 41 cm⁻¹, and nine tenths below 102, in a spectrum that reaches 605 and whose widest gap runs from 509 to 571. Half is carried by free paths of over 3.0 nm, in modes that hold 0.97% of the heat capacity. Half is carried by phonons that are faster than 1.8 km/s, and half by those that live longer than 1.6 ps. These medians follow whichever modes still carry the heat, so more scattering can raise them.", "By frequency, in steps of 25 cm⁻¹ from zero, the shares of the heat are 22, 43, 22, 3, 2, 0, 0, 1, 1 and 2%, with 5% above 250. By branch, counted from the lowest at each wavevector, the first 6 carry 24, 30, 33, 1, 1 and 1%, and the other 21 together 11%.", "These are the 8 modes with the largest shares of the heat on this mesh of 1,170 wavevectors, each with its number of equivalent wavevectors, its frequency, speed and lifetime, and their joint share: branch 3 at q = (1/5, 1/9, 0), ×4, 33 cm⁻¹, 3.6 km/s, 3.7 ps, 2.7%; branch 3 at q = (1/5, 0, 0), ×2, 24 cm⁻¹, 3.6 km/s, 5.9 ps, 2.6%; branch 3 at q = (0, 1/9, 0), ×2, 24 cm⁻¹, 3.6 km/s, 5.3 ps, 2.3%; branch 3 at q = (0, 1/9, 1/13), ×4, 28 cm⁻¹, 3.4 km/s, 3.6 ps, 2.2%; branch 3 at q = (0, 0, 1/13), ×2, 18 cm⁻¹, 2.9 km/s, 7.0 ps, 1.6%; branch 3 at q = (1/5, 1/9, 1/13), ×4, 39 cm⁻¹, 3.4 km/s, 2.5 ps, 1.4%; branch 2 at q = (1/5, 0, 0), ×2, 14 cm⁻¹, 2.1 km/s, 7.7 ps, 1.2%; branch 3 at q = (1/5, 1/9, −1/13), ×4, 33 cm⁻¹, 3.1 km/s, 2.4 ps, 1.1%. The modes nearest Γ also stand for the longer waves that the mesh misses, so their shares, and those of the lowest frequencies, depend on the mesh. The four-phonon rates are sampled at random, so the lifetime and share of a mode that is scattered mostly that way can be far off.", "It would be 30% higher without four-phonon scattering, the same with one isotope of each element, and the same by relaxation times, which treat every collision as resisting the flow. Tunnelling between modes gives 49% of it, or 0.28 W/(m K), which is left out of the shares of the heat above. Our own correction for the longest sound waves, which phono3py's mesh samples poorly, gives 6% of the conductivity. In grains of 100 nm, whose walls scatter every phonon, it is 0.56 W/(m K), or 97% as much. That includes 0.28 W/(m K) of tunnelling, which was calculated again with the walls' scattering added to the modes' widths. Of the heat in those grains, tunnelling aside, half is carried below 42 cm⁻¹ and nine tenths below 109, and the lowest three branches carry 86%. With tunnelling, the conductivity within such a grain is 0.59 W/(m K) along a, 0.63 along b and 0.46 along c. Tunnelling isn't calculated again for the mean values without four-phonon scattering and with one isotope of each element, but is held at 0.28 W/(m K).", "By the fitted force constants, the lowest optical mode at Γ is 66 cm⁻¹, with 98% of its kinetic energy on F (55% on F3 and 43% on F4); and the lowest mode of the waves that double the cell, at q = (1/2, 1/2, 0), is 45 cm⁻¹, moving the atoms mostly along c, with 43% of its kinetic energy on Ag, 42% on F (16% on F4 and 13% on F3) and 11% on Rb. A mode can be low because its atoms are heavy, so these shares needn't show which atom is held most loosely.", "At 600 K its phonons are strongly damped. Heat then also shifts their frequencies, which is left out, and can change the value by a third or more.", "A separate calculation of its harmonic spectrum, by frozen waves, found no imaginary mode at its own wavevectors.", "The remaining notes are on the crystal's structure and ground state.", "Without a U, the gap in r²SCAN of a compound with moments on an open d shell can be several times too narrow."]}, "run_times": {"this_property": ["Drawing of randomly displaced supercells: 2 s on 4 vCPUs (AMD EPYC).", "r²SCAN single point, 82 runs (spin-polarised): from 14 s (54 atoms, 12 k-points) to 2.5 min (72 atoms, 12 k-points) on 16 vCPUs, summing to 63 min.", "PBEsol+U single point, 4 runs (18 atoms, spin-polarised): from 10 s (16 k-points, light settings) to 18 s (36 k-points) on 4 vCPUs, summing to 56 s.", "PBEsol+U single point, 2 runs (18 atoms, spin-polarised): 15 s (128 k-points) and 24 s (140 k-points) on 16 vCPUs (Intel Xeon).", "PBEsol+U search for the lowest filling of the orbitals, 2 runs (18 atoms, 8 k-points, spin-polarised, light settings): 7 to 10 s each on 4 vCPUs (Intel Xeon).", "PBEsol+U relaxation (18 atoms, 64 k-points, spin-polarised, 8 steps): 32 s on 16 vCPUs (Intel Xeon).", "PBEsol+U single point with band energies, 3 runs (18 atoms, 140 k-points, spin-polarised): from 13 s (bands at 40 k-points) to 76 s (bands at 151 k-points) on 16 vCPUs, summing to 1.8 min.", "PBEsol+U DFPT permittivity and Born charges with their ground state (18 atoms, 80 k-points, 320-point k-mesh for the field's response in a reduced basis, spin-polarised): 5.1 min on 16 vCPUs (Intel Xeon).", "phono3py and FourPhonon, phonon Boltzmann transport with three-phonon scattering and randomly sampled four-phonon processes, after a fit of force constants to given forces (9 atoms, 1,170 three-phonon q-points): 5.2 min on 16 vCPUs (Intel Xeon).", "Together these used 20 vCPU-hours."]}}